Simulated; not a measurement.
{"formula": "Pd2CuZn8", "space_group": "P-1", "property": "Bader charges", "method": {"name": "r²SCAN, with Bader's analysis of the density", "program": "our DFT code", "known_error": "In our tests on over 100 crystals, our DFT code's and VASP's mean charges of an element differed by 0.01 e in the median, and by about 0.3 e at most, in perchlorates, where our DFT code's match a calculation with all the electrons."}, "notes": ["Sites are numbered by element in the order of the structure's list, and are given only where an element's atoms differ by 0.05 e or more.", "A Bader charge is not an oxidation state: in a salt it's usually smaller, and in an alloy it also counts how the atoms share the space.", "Our own script averages the atoms' charges, and gives any maximum of the density on a bond between two like atoms of a non-metal or metalloid to those atoms.", "Electrons between the atoms, as in an electride, count as an atom's unless the density has a maximum there."], "values": {"mean_charges_e": {"Pd": -0.68, "Cu": -0.11, "Zn": 0.18}, "charges_of_unlike_sites_e": {"Zn1": 0.13, "Zn2": 0.2, "Zn3": 0.18, "Zn4": 0.23}, "mean_basin_volumes_Å3": {"Pd": 17.5, "Cu": 13.1, "Zn": 12.8}}, "structure": {"cell": {"a": 4.633, "b": 4.674, "c": 7.068, "alpha": 96.79, "beta": 90.15, "gamma": 98.62}, "sites": [["Pd", "2i", 0.3698, 0.1822, 0.7228], ["Cu", "1a", 0, 0, 0], ["Zn", "2i", 0.0852, 0.5437, 0.1775], ["Zn", "2i", 0.1748, 0.0871, 0.3576], ["Zn", "2i", 0.2736, 0.6381, 0.5464], ["Zn", "2i", 0.4583, 0.7324, 0.9119]], "relaxed_in": "r²SCAN", "starting_structure": "a calculated one from the Alexandria database"}, "ground_state": {"method": "r²SCAN", "program": "our DFT code", "energy_above_hull_meV_per_atom": 39, "magnetic_order": "none"}, "run_times": {"this_property": ["Our DFT code, r²SCAN single point with Bader charges (11 atoms, 594 k-points): 33 s on 16 vCPUs (AMD EPYC)."]}}